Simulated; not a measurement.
{"material": "amorphous Ti₆₁Sc₃₉ oxide", "family": "amorphous high-κ oxides", "design": {"base": "Ti", "second": "Sc", "second_percent": 39, "third": null, "third_percent": 0, "fourth": null, "fourth_percent": 0, "nitrogen": 0}, "nominal_atomic_percent": {"O": 64.35, "Sc": 13.9, "Ti": 21.75}, "method": "One cell of this glass, which learned potentials quenched from the melt and DFT then relaxed. One cell's values scatter about the glass's. Springs kept the hot anions from pairing. So fast a quench leaves more disorder than a real glass has, and the composition may really crystallise or unmix. VASP then calculated the cells in r²SCAN+rVV10 at one k-point, without spin. A cell counts as relaxed if no force is over 0.15 eV/Å. A learned potential proposes how the ions follow a strain or a field, and directions in which it slides are pinned. That can leave one cell's modulus a fifth too high. The moduli are Voigt's averages, an upper bound. Neighbours are counted within 1.32 times the cation's usual distance to its three nearest anions, and their means are over the cations. The mean bond length averages each kind of bond's median. The formation energy is from the elements' crystals and molecules, whose runs had their own cutoff and k-meshes, with no correction. The electrons' responses are plain r²SCAN's. The spectrum is of independent electrons on a finer mesh, with the empty bands raised by HSE06's shift. Tauc's line is fitted where α is 30,000 to 200,000 per cm, and no gap is given where it ends well below the cells' lowest transitions. The index is at 633 nm, from ε∞ in a finite field, with that spectrum's dispersion.", "check_against_measurements": {"summary": "Against measurements on dense films and bulk glasses of oxides and oxynitrides, this method's mean error, and its root-mean-square error in a change, were: density 1% low and 5% (45 cases); Young's modulus 18% low and 21% (29 cases); index 1% high and 3% (34 cases); dielectric constant κ 3% low and 37% (76 cases); Tauc gap 13% low and 23% (31 cases, and 1 with no value). Over amorphous materials of all sorts, they were 1% high and 2% for 50 bond lengths, and 1% high and 13% for 53 coordination numbers. No formation energy or thermal conductivity was compared.", "properties": {"density": {"bar": "met", "least_change_taken_as_resolved": "12%"}, "Young's modulus": {"bar": "missed, with an error in a change of 21% (23% among films), against a bar of 11% and 64% for predicting no change", "least_change_taken_as_resolved": "26%"}, "refractive index": {"bar": "missed, with an error in a change of 4.1% among films, against a bar of 3.5% and 19% for predicting no change", "least_change_taken_as_resolved": "7%"}, "dielectric constant κ": {"bar": "missed, with an error in a change of 37% (45% among films), against a bar of 15% and 90% for predicting no change", "least_change_taken_as_resolved": "57%"}, "Tauc gap": {"bar": "missed, with an error in a change of 23%, against a bar of 9% and 39% for predicting no change", "least_change_taken_as_resolved": "26%"}, "mean bond length": {"bar": "missed, with an error in a change of 2.7% among films, against a bar of 2% and 22% for predicting no change", "least_change_taken_as_resolved": "4%"}, "mean coordination number": {"bar": "missed, with an error in a change of 13% (15% among films), against a bar of 10% and 69% for predicting no change", "least_change_taken_as_resolved": "17%"}}}, "atoms_in_the_cell": {"O": 65, "Sc": 14, "Ti": 22}, "density_g_per_cm3": 4.042, "youngs_modulus_gpa": 128.757, "mean_coordination": 6.0, "mean_bond_length_angstrom": 2.03, "formation_energy_ev_per_atom": -3.498, "static_dielectric_constant": 26.379, "refractive_index": 2.334, "tauc_gap_ev": 4.093, "bulk_modulus_gpa": 119.568, "shear_modulus_gpa": 48.752, "electronic_dielectric_constant": 5.165, "hse06_gap_between_levels_at_gamma_ev": 3.963, "failures": [], "structure_from_the_learned_potential": {"cubic_cell_side_angstrom": 10.377, "positions_angstrom": {"O": [[9.334, 1.126, 4.434], [5.325, 3.757, 9.658], [0.576, 7.712, 4.951], [8.684, 0.868, 1.833], [6.428, 5.616, 7.807], [8.933, 6.251, 1.915], [3.7, 9.173, 3.614], [0.791, 0.464, 8.461], [3.507, 8.097, 1.09], [5.546, 6.888, 10.064], [2.703, 8.739, 8.967], [6.708, 3.132, 6.966], [1.344, 7.545, 2.287], [6.275, 9.53, 3.409], [4.004, 3.143, 6.97], [9.02, 10.078, 9.729], [0.087, 2.113, 10.131], [0.808, 10.049, 5.93], [8.327, 6.334, 4.244], [1.314, 9.951, 3.479], [3.33, 6.967, 4.698], [1.193, 4.897, 1.139], [8.835, 7.472, 9.792], [5.324, 3.885, 4.719], [6.105, 0.627, 6.739], [0.901, 9.627, 0.636], [6.822, 1.316, 4.172], [9.056, 3.666, 1.594], [7.841, 2.031, 9.575], [7.99, 3.659, 4.737], [6.254, 1.793, 1.514], [1.573, 2.394, 5.452], [4.314, 3.039, 2.248], [5.78, 6.199, 5.339], [0.936, 7.003, 9.937], [9.385, 2.358, 7.218], [5.786, 7.052, 2.696], [2.772, 2.516, 0.342], [4.177, 1.704, 4.302], [3.632, 0.157, 1.507], [3.511, 5.5, 1.965], [8.648, 8.989, 4.653], [9.643, 5.023, 8.778], [5.033, 8.344, 7.797], [5.787, 8.649, 5.664], [6.055, 9.092, 0.936], [5.199, 0.867, 9.773], [8.572, 5.241, 6.657], [2.82, 4.415, 4.227], [0.966, 2.15, 2.712], [3.907, 5.991, 7.466], [1.525, 3.364, 8.24], [0.307, 8.317, 7.841], [2.581, 8.031, 6.704], [3.207, 0.961, 8.22], [6.746, 9.439, 9.039], [8.613, 10.324, 7.029], [0.086, 4.917, 3.92], [7.632, 5.374, 10.177], [3.256, 10.123, 5.875], [8.114, 7.82, 7.096], [6.681, 4.274, 2.475], [8.389, 8.752, 2.21], [3.098, 5.954, 9.635], [1.27, 5.739, 6.938]], "Sc": [[4.604, 5.517, 3.679], [2.4, 3.694, 2.195], [9.775, 7.618, 3.207], [10.361, 4.139, 7.201], [7.185, 0.35, 0.219], [4.713, 8.891, 9.677], [5.093, 0.074, 4.907], [9.842, 5.514, 0.29], [6.924, 7.684, 4.359], [7.06, 3.594, 0.497], [7.879, 1.78, 5.931], [5.256, 2.11, 8.068], [1.536, 5.901, 4.971], [7.324, 7.207, 0.869]], "Ti": [[9.973, 2.105, 1.507], [0.748, 1.118, 4.511], [10.275, 8.707, 9.623], [3.435, 2.984, 5.328], [8.159, 6.132, 8.271], [6.877, 4.65, 6.025], [4.461, 7.302, 6.343], [9.354, 1.279, 8.718], [2.088, 6.864, 8.247], [8.752, 4.772, 3.387], [4.951, 5.503, 9.086], [2.107, 9.315, 1.858], [2.325, 6.409, 0.979], [4.366, 1.656, 0.875], [4.93, 8.639, 2.293], [5.889, 2.777, 3.273], [8.06, 10.286, 3.334], [9.626, 8.907, 6.349], [6.758, 9.252, 7.319], [2.287, 8.846, 4.877], [1.865, 1.981, 9.157], [2.228, 9.906, 7.565]]}}, "structure_relaxed_by_dft": {"cubic_cell_side_angstrom": 10.38, "positions_angstrom": {"O": [[9.338, 1.131, 4.432], [5.32, 3.748, 9.65], [0.607, 7.717, 4.932], [8.676, 0.828, 1.828], [6.41, 5.608, 7.81], [8.939, 6.227, 1.919], [3.706, 9.163, 3.636], [0.801, 0.547, 8.409], [3.512, 8.097, 1.094], [5.559, 6.879, 10.079], [2.719, 8.76, 8.965], [6.692, 3.116, 6.971], [1.342, 7.553, 2.265], [6.275, 9.537, 3.408], [3.994, 3.129, 6.961], [9.036, 10.097, 9.708], [0.096, 2.119, 10.141], [0.808, 10.048, 5.917], [8.349, 6.342, 4.25], [1.323, 9.959, 3.468], [3.352, 6.954, 4.697], [1.203, 4.901, 1.14], [8.814, 7.469, 9.817], [5.326, 3.871, 4.717], [6.097, 0.611, 6.755], [0.887, 9.643, 0.62], [6.825, 1.318, 4.185], [9.055, 3.645, 1.612], [7.848, 2.044, 9.601], [8.001, 3.672, 4.75], [6.253, 1.782, 1.521], [1.579, 2.4, 5.434], [4.309, 3.033, 2.241], [5.799, 6.195, 5.331], [0.936, 7.002, 9.935], [9.369, 2.389, 7.231], [5.788, 7.065, 2.7], [2.773, 2.508, 0.339], [4.186, 1.694, 4.283], [3.626, 0.149, 1.521], [3.524, 5.497, 1.952], [8.659, 8.994, 4.658], [9.646, 5.057, 8.776], [5.059, 8.311, 7.813], [5.791, 8.644, 5.666], [6.054, 9.09, 0.943], [5.207, 0.857, 9.789], [8.546, 5.237, 6.669], [2.834, 4.41, 4.205], [0.962, 2.149, 2.7], [3.897, 5.988, 7.46], [1.51, 3.411, 8.236], [0.331, 8.382, 7.868], [2.601, 8.055, 6.696], [3.218, 0.976, 8.24], [6.747, 9.424, 9.055], [8.614, 10.333, 7.012], [0.108, 4.936, 3.926], [7.643, 5.354, 10.185], [3.241, 10.164, 5.88], [8.13, 7.822, 7.109], [6.659, 4.269, 2.48], [8.365, 8.706, 2.239], [3.104, 5.973, 9.634], [1.253, 5.783, 6.946]], "Sc": [[4.628, 5.504, 3.654], [2.393, 3.694, 2.194], [9.787, 7.596, 3.212], [10.345, 4.173, 7.193], [7.188, 0.339, 0.205], [4.711, 8.889, 9.683], [5.089, 0.068, 4.924], [9.845, 5.482, 0.301], [6.937, 7.684, 4.35], [7.046, 3.587, 0.504], [7.881, 1.787, 5.937], [5.241, 2.09, 8.071], [1.57, 5.905, 4.972], [7.313, 7.196, 0.909]], "Ti": [[9.965, 2.084, 1.508], [0.75, 1.121, 4.497], [10.248, 8.684, 9.65], [3.445, 2.977, 5.312], [8.142, 6.124, 8.289], [6.854, 4.64, 6.032], [4.472, 7.284, 6.34], [9.371, 1.303, 8.727], [2.086, 6.898, 8.25], [8.773, 4.769, 3.403], [4.944, 5.505, 9.094], [2.094, 9.322, 1.845], [2.334, 6.415, 0.97], [4.355, 1.654, 0.877], [4.923, 8.657, 2.297], [5.879, 2.752, 3.26], [8.06, 10.286, 3.342], [9.629, 8.925, 6.356], [6.752, 9.237, 7.328], [2.292, 8.855, 4.881], [1.869, 2.018, 9.139], [2.223, 9.933, 7.565]]}}, "run_times": ["melt and quench on the learned potential PET-MAD-S 1.6 (with VASP's single points, to correct its pressure), 6 runs (101 atoms): 3,259 to 14,993 s each on 4 vCPUs (AMD EPYC, Intel Xeon).", "r²SCAN+rVV10 relaxation in VASP, 6 runs (101 atoms): 520 to 1,389 s each on 16 vCPUs (AMD EPYC, Intel Xeon).", "r²SCAN response to a field in VASP, 4 runs (101 atoms): 1,087 to 2,638 s each on 16 vCPUs (AMD EPYC, Intel Xeon).", "r²SCAN+rVV10 force constants in VASP, 4 runs (101 atoms): 534 to 1,621 s each on 16 vCPUs (AMD EPYC, Intel Xeon).", "r²SCAN+rVV10 elastic constants in VASP, 6 runs (101 atoms): 1,358 to 3,531 s each on 16 vCPUs (AMD EPYC, Intel Xeon).", "HSE06 levels in VASP, 4 runs (101 atoms): 304 to 532 s each on 16 vCPUs (AMD EPYC, Intel Xeon).", "r²SCAN optical spectrum in VASP, 4 runs (101 atoms): 606 to 1,272 s each on 16 vCPUs (AMD EPYC, Intel Xeon)."]}